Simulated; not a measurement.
{"formula": "CsHgF3", "space_group": "Pm-3m", "property": "refractive index and optical absorption", "method": {"name": "r²SCAN by independent particles, moved to HSE06's gap, without excitons, local fields, phonons or spin–orbit coupling", "program": "dft", "known_error": "In our tests on 54 crystals with direct gaps over 1.2 eV, it missed the refractive index measured below the gap by 3% on average, while Abbe numbers were about a quarter too high, and absorption near the edge was often only half the measured."}, "notes": ["The onsets share the error of HSE06's gap. In our tests on 150 semiconductors to which it gave 1 to 4 eV, HSE06 missed the measured gap by 0.3 eV on average, and was up to about 1 eV too narrow in ionic ones.", "The remaining notes are on the crystal's structure and ground state.", "The gap of a halide in r²SCAN is typically 25 to 35% too narrow, by our tests.", "With spin–orbit coupling a gap in r²SCAN is usually too narrow, so it needn't be nearer the real one than the gap without."], "caution": "Some of these results are doubtful; see the notes after them.", "values": {"refractive_index_at_long_wavelengths": 1.67, "electronic_permittivity": 2.78, "refractive_index_at_589_nm": 1.69, "abbe_number": null, "onset_of_direct_absorption_at_1_per_μm_eV": 4.86, "onset_above_band_gap_eV": 2.43, "onset_of_direct_absorption_at_10_per_μm_eV": 5.35, "direct_absorption_at_589_nm_per_μm": 0, "efficiency_of_an_ideal_solar_cell_0.5_μm_thick_by_direct_absorption_percent": 0.0}, "structure": {"cell": {"a": 4.586}, "sites": [["Cs", "1a", 0, 0, 0], ["Hg", "1b", 0.5, 0.5, 0.5], ["F", "3c", 0, 0.5, 0.5]], "relaxed_in": "r²SCAN", "starting_structure": "a measured one from the Crystallography Open Database"}, "ground_state": {"method": "r²SCAN", "program": "dft", "energy_above_hull_meV_per_atom": 0, "magnetic_order": "none"}, "notes_on_the_results": {"notes": ["Every transition is moved up by 1.41 eV, which makes the least direct gap 4.85 eV, as in HSE06. The band gap in HSE06 is 2.43 eV, and without phonons nothing is absorbed between the two.", "The transition across r²SCAN's least direct gap, at Γ, is allowed: its Kane energy 2|p|²/m is 3.38 eV, as a mean over polarisations. That is summed over the 3 transitions within about 0.03 eV of the lowest.", "Up to 12 eV, the mean ε₂, smoothed, has peaks of 3.7 at 6.1 eV, 1.6 at 7.2 eV, 0.74 at 9.7 eV and 1.6 at 11.5 eV.", "The index rises by 0.0201 from 656 to 486 nm, for an Abbe number of 34.6, which doesn't count, since with phonons the crystal would absorb some of that light across its indirect gap.", "Sunlight (AM1.5G) offers 7.1 mA/cm² above the band gap of 2.43 eV, of which a film 500 nm thick on a mirror, with no reflection at its front, absorbs 0.0 by direct transitions. With only the radiative loss of a perfect absorber with that gap, a film's efficiency would be 0.0%. With so indirect a gap a real film also absorbs with a phonon's help, as silicon does, and could be far more efficient.", "Spin–orbit coupling, which is left out, narrows the least direct gap by 0.08 eV, and may move the onsets by as much."]}, "run_times": {"this_property": ["HSE06 single point (5 atoms, 256 k-points): 8 s on 16 vCPUs (AMD EPYC).", "r²SCAN single point with independent-particle optics, 2 runs (5 atoms, 256 k-points): 5 s (1 k-point for the optics, 10 empty bands) and 21 s (20 empty bands) on 4 vCPUs (AMD EPYC).", "Together these used 3.9 vCPU-minutes."]}}